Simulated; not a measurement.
{"formula": "CuMg3Sn2S8", "space_group": "Imm2", "property": "orbital make-up of the electronic states", "method": {"name": "r²SCAN, with Löwdin's projections of the states", "program": "our DFT code", "known_error": "In our tests on 61 crystals, our DFT code and VASP agreed within 0.05 eV on a centre and 1 point on a share nine times in ten, but another choice of orbitals often changes a share by 10 to 60% of itself, and typically moves a centre by 0.1 eV, or by 0.3 for an early metal's d and 0.7 for a metal's p."}, "notes": ["Our DFT code projects the states on free atoms' orbitals, made orthogonal by Löwdin's method, and our own script averages over energy, so counts and shares are approximate.", "A shell's centre is the mean energy of the middle 80% of its filled states, over all its element's atoms, and its marks are the means around their 10% and 90% points. Its count includes its share of the bonds, so a formally empty shell has one too.", "Energies are from the Fermi level, and states are counted down to −12 eV, or −17 for Sn 5s, Sn 5p and S 3p. A shell may have gaps between its marks, so its centre is a mean and needn't be a level. Weight in a distant band can pull a mark far out, and the centre too.", "Densities of states are of both spins, and are converged to about 5%, except beside narrow peaks and in dips. Those at the Fermi level are averaged over about 0.1 eV, so beside a steep edge they take in its tail.", "The rest of the states lies in shells that aren't named, such as most elements' outer s, or in no orbital, as between the atoms. Most metals' empty p shells aren't projected on, so their neighbours' counts and shares take in part of that weight.", "These states are calculated without spin–orbit coupling, which would split Sn 5p.", "The remaining notes are on the crystal's structure and ground state.", "r²SCAN can give a metal moments that are too large, or that the real one lacks, and can choose the wrong order."], "structure": {"cell": {"a": 7.375, "b": 7.531, "c": 10.474}, "sites": [["Cu", "2a", 0, 0, 0], ["Mg", "2b", 0, 0.5, 0.2823], ["Mg", "4c", 0.2503, 0, 0.3897], ["Sn", "4d", 0, 0.2502, 0.6402], ["S", "4c", 0.24, 0, 0.6346], ["S", "4c", 0.2524, 0, 0.1409], ["S", "4d", 0, 0.23, 0.4017], ["S", "4d", 0, 0.2585, 0.8821]], "relaxed_in": "r²SCAN", "starting_structure": "a calculated one from the Materials Project"}, "values": {"filled_shells": {"Cu 3d": {"electrons_per_atom": 9.6, "centre_eV": -2.01, "lower_mark_eV": -3.4, "upper_mark_eV": -0.6}, "Sn 5s": {"electrons_per_atom": 1.2, "centre_eV": -8.0, "lower_mark_eV": -13.6, "upper_mark_eV": -5.4}, "Sn 5p": {"electrons_per_atom": 2.0, "centre_eV": null, "lower_mark_eV": null, "upper_mark_eV": -2.2}, "S 3p": {"electrons_per_atom": 5.0, "centre_eV": -2.28, "lower_mark_eV": -4.7, "upper_mark_eV": -0.6}}, "states_at_the_fermi_level_per_eV_per_atom": 0.36, "mean_states_per_eV_per_atom_in_ranges_from_the_fermi_level": {"−1.5 to 0 eV": 0.87, "−0.3 to 0 eV": 0.49, "0 to 0.3 eV": 0.24, "0 to 1.5 eV": 0.057}, "shares_at_the_fermi_level_percent": {"S 3p": 67, "Cu 3d": 29, "Sn 5p": 1, "the rest": 3}, "states_at_the_fermi_level_per_eV_per_atom_of_its_element": {"Cu 3d": 1.43, "Sn 5s": 0.009, "Sn 5p": 0.015, "S 3p": 0.42}}, "ground_state": {"method": "r²SCAN", "program": "our DFT code", "energy_above_hull_meV_per_atom": 64, "magnetic_order": "ferromagnetic"}, "notes_on_the_results": {"notes": ["Part of Sn 5p lies far down, among the s bands, which pull its lower mark down to −12.7 eV, and can pull its centre too, which comes out at −6.17 eV, so neither is given as a value.", "Within 1.5 eV of the Fermi level the density of states, per eV and atom and averaged over about 0.1 eV, is highest (1.19) at −1.00 eV. Unaveraged, it is under 0.002, as in a gap or a very light band, from about +0.32 to +0.97 eV.", "The remaining notes are on the crystal's structure and ground state.", "The ground state's Fermi level lies about 0.3 eV below a gap of about 0.6 eV, with 1 hole between them for every 14 atoms."]}, "run_times": {"this_property": ["Our DFT code, r²SCAN single point with density of states (14 atoms, 6×6×6 k-mesh, 11×11×11 k-mesh for the density of states, spin-polarised): 2.7 min on 16 vCPUs (AMD EPYC)."]}}